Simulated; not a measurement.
{"formula": "LiOH", "space_group": "P4/nmm", "property": "relaxed structure and ground state", "method": {"name": "r²SCAN+rVV10", "program": "dft", "in_general": "The crystal is relaxed with density functional theory in a plane-wave PAW code, using r²SCAN+rVV10, with spin. That is r²SCAN, a meta-GGA functional, with the nonlocal rVV10 term for dispersion forces. DFT starts from a learned potential's guess (PET-MAD or PET-OMat) where that lies near the starting structure, and from the starting structure too where the guess goes far. A few collinear magnetic orders are tried wherever a moment survives, and the relaxation keeps the starting symmetry unless such an order lowers it. All this is at 0 K, for perfectly ordered crystals, without zero-point energy, spin–orbit coupling or a Hubbard U."}, "structure": {"origin_choice": 2, "cell": {"a": 3.497, "c": 4.17}, "sites": [["Li", "2a", 0.75, 0.25, 0], ["O", "2c", 0.25, 0.25, 0.2028], ["H", "2c", 0.25, 0.25, 0.4332]], "relaxed_in": "r²SCAN+rVV10", "starting_structure": "a measured one from the Crystallography Open Database", "before_relaxation": {"space_group": "P4/nmm", "origin_choice": 2, "cell": {"a": 3.546, "c": 4.334}, "sites": [["Li", "2a", 0.75, 0.25, 0], ["O", "2c", 0.25, 0.25, 0.1941], ["H", "2c", 0.25, 0.25, 0.4072]]}}, "values": {"volume_Å3_per_atom": 8.5, "density_g_per_cm3": 1.56, "formation_energy_eV_per_atom": -1.662, "cohesive_energy_eV_per_atom": 3.93, "band_gap_eV": 4.89, "least_direct_gap_eV": 4.89, "magnetic_order": "none"}, "measured": ["Measured at an unlisted temperature: a = 3.546 Å and c = 4.334 Å (Wyckoff, Crystal Structures, volume 1, 1963; COD 9008958). The relaxed volume is 6.4% smaller. In the measured cell, the relaxed fractional coordinates put every atom but H within 0.04 Å of its measured place, and every H within 0.12 Å. A measured place of H is often rough, above all where it was found with X-rays, which hardly see H and put it too near the atom that it is bonded to."], "notes_on_the_results": {"notes": ["Relaxed LiOH: space group P4/nmm, 6 atoms in the primitive cell, 8.50 Å³ per atom, 1.56 g/cm³", "Neighbours: Li has 4 O at 1.94 Å [LiO₄, with angles of 101 and 128°]. O has 1 H at 0.96 Å and 4 Li at 1.94 Å. H has 1 O at 0.96 Å, and faces 4 O at 2.90 Å (O–H···O 122°, beyond van der Waals contact). The shortest Li–Li distance is 2.47 Å.", "The strongest bonds, judged by their lengths, form layers, and the shortest contact between those is H–H at 2.53 Å. Between atoms other than H it is O–O at 3.50 Å.", "Formation energy: −1.662 eV per atom, from bcc Li (space group Im-3m), O₂ molecules and H₂ molecules.", "Cohesive energy: 3.93 eV per atom, from free atoms. The elements' own are Li 1.62, O 2.85, H 2.34.", "Magnetism: no moments survive from a start with parallel spins.", "Band gap (r²SCAN+rVV10): 4.89 eV, direct, at Γ."]}, "run_times": {"this_calculation": ["r²SCAN+rVV10 single point (6 atoms, 192 k-points, spin-polarised): 3 s on 4 vCPUs (AMD EPYC).", "r²SCAN+rVV10 relaxation, 2 runs (6 atoms): 3 s (720 k-points, 2 steps) and 16 s (192 k-points, 9 steps) on 4 vCPUs.", "r²SCAN+rVV10 single point with band energies, 2 runs (6 atoms, 192 k-points): 2 s (bands at 3 k-points) and 3 s (bands at 123 k-points) on 4 vCPUs (AMD EPYC).", "Together these used 1.8 vCPU-minutes."]}}